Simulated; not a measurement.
{"formula": "AgGaSnSe4", "space_group": "I-4", "property": "spin–orbit splittings at the band edges", "method": {"name": "r²SCAN with spin–orbit coupling", "program": "dft", "known_error": "In our tests on 11 semiconductors with no atom heavier than tellurium, r²SCAN's split-off energies were typically 5% under the measured ones (in Carrier and Wei, arXiv:cond-mat/0403409), while its gaps are usually too narrow, and its spin splittings have had only one test against measurement (Sakano et al., arXiv:1205.3005)."}, "notes": ["The bands, and so the gap, were made self-consistent with spin–orbit coupling, with no atom moved.", "The remaining notes are on the crystal's structure and ground state.", "r²SCAN+rVV10 puts Cu's and Ag's filled d levels too high, so such a compound's gap is typically 0.6 to 1.1 eV too narrow, and can close."], "structure": {"cell": {"a": 5.878, "c": 10.817}, "sites": [["Ag", "2a", 0, 0, 0], ["Ga", "2c", 0, 0.5, 0.25], ["Sn", "2b", 0, 0, 0.5], ["Se", "8g", 0.2379, 0.2498, 0.6432]], "relaxed_in": "r²SCAN+rVV10", "starting_structure": "a calculated one from the Materials Project"}, "values": {"r²SCAN_gap_without_the_coupling_eV": 1.34, "r²SCAN_gap_with_the_coupling_eV": 1.24, "valence_top_at": "Γ", "conduction_bottom_at": "Γ", "valence_split_off_energy_eV": 0.27, "valence_spin_splitting_meV": 0, "valence_spin_splitting_coefficient_α_eV_Å": 0.08, "conduction_spin_splitting_meV": 0, "conduction_spin_splitting_coefficient_α_eV_Å": "under 0.05"}, "measured": ["Measured on AgGaSnSe4 (tetragonal): band gap 1.7 eV."], "ground_state": {"method": "r²SCAN+rVV10", "program": "dft", "energy_above_hull_meV_per_atom": 11, "magnetic_order": "none"}, "notes_on_the_results": {"notes": ["Without the coupling, the valence edge at Γ has three levels within 269 meV. With it, the second pair of levels there lies 117 meV lower than the first, and the third 429 meV lower. That fits one threefold level which the crystal field has split, with a split-off energy of 274 meV, though the levels' orbitals weren't examined.", "Without the coupling, the conduction edge isn't a threefold level that lies clear of the other bands, so it gets no split-off energy.", "Spins at the valence edge: the band's two branches lie within 1 meV of each other. Near Γ they part by 2αk, with a linear coefficient α of 0.08 eV Å across [0 0 1] and next to nothing along it. The two branches carry next to no spin.", "Spins at the conduction edge: the band's two branches lie within 1 meV of each other. Near Γ they have no splitting that is linear in k, or one with a coefficient under 0.05 eV Å. The fit gives about 0.023, which is too small to be resolved here."]}, "run_times": {"this_property": ["r²SCAN single point, 2 runs (7 atoms): 10 s (4×4×4 k-mesh) and 16 s (200 k-points) on 4 vCPUs (AMD EPYC).", "r²SCAN single point with band energies, 2 runs (7 atoms, 4×4×4 k-mesh): 9 s (bands at 3 k-points) and 16 s (bands at 62 k-points) on 4 vCPUs (AMD EPYC).", "r²SCAN+SOC single point with band energies (7 atoms, 4×4×4 k-mesh, with a search for the band edges over many further k-points): 24 s on 16 vCPUs (AMD EPYC).", "Together these used 9.8 vCPU-minutes."]}}